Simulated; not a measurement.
{"formula": "Sc2PdSi3", "space_group": "Cm", "property": "orbital make-up of the electronic states", "method": {"name": "r²SCAN, with Löwdin's projections of the states", "program": "our DFT code", "known_error": "In our tests on 61 crystals, our DFT code and VASP agreed within 0.05 eV on a centre and 1 point on a share nine times in ten, but another choice of orbitals often changes a share by 10 to 60% of itself, and typically moves a centre by 0.1 eV, or by 0.3 for an early metal's d and 0.7 for a metal's p."}, "notes": ["Our DFT code projects the states on free atoms' orbitals, made orthogonal by Löwdin's method, and our own script averages over energy, so counts and shares are approximate.", "A shell's centre is the mean energy of the middle 80% of its filled states, over all its element's atoms, and its marks are the means around their 10% and 90% points. Its count includes its share of the bonds, so a formally empty shell has one too.", "Energies are from the Fermi level, and states are counted down to −12 eV, or −17 for Sc 3d and Si 3p. A shell may have gaps between its marks, so its centre is a mean and needn't be a level. Weight in a distant band can pull a mark far out, and the centre too.", "Densities of states are of both spins, and are converged to about 5%, except beside narrow peaks and in dips. Those at the Fermi level are averaged over about 0.1 eV, so beside a steep edge they take in its tail.", "The rest of the states lies in shells that aren't named, such as most elements' outer s, or in no orbital, as between the atoms. Most metals' empty p shells aren't projected on, so their neighbours' counts and shares take in part of that weight.", "The d shell of Sc is wide enough to take in part of the neighbours' states, so its weight in the filled states and at the Fermi level can be too high."], "structure": {"cell": {"a": 9.859, "b": 4.02, "c": 6.532, "beta": 131.11}, "sites": [["Sc", "2a", 0, 0, 0], ["Sc", "2a", 0.1177, 0, 0.6249], ["Pd", "2a", 0.3908, 0, 0.2167], ["Si", "2a", 0.3974, 0, 0.6077], ["Si", "2a", 0.7036, 0, 0.4255], ["Si", "2a", 0.7159, 0, 0.0254]], "relaxed_in": "r²SCAN", "starting_structure": "a calculated one from the Alexandria database"}, "values": {"filled_shells": {"Sc 3d": {"electrons_per_atom": 2.0, "centre_eV": -2.12, "lower_mark_eV": -6.8, "upper_mark_eV": -0.3}, "Pd 4d": {"electrons_per_atom": 9.3, "centre_eV": -4.34, "lower_mark_eV": -5.8, "upper_mark_eV": -2.4}, "Si 3p": {"electrons_per_atom": 3.0, "centre_eV": -3.96, "lower_mark_eV": -8.0, "upper_mark_eV": -1.0}}, "states_at_the_fermi_level_per_eV_per_atom": 0.39, "mean_states_per_eV_per_atom_in_ranges_from_the_fermi_level": {"−1.5 to 0 eV": 0.49, "−0.3 to 0 eV": 0.46, "0 to 0.3 eV": 0.43, "0 to 1.5 eV": 0.44}, "shares_at_the_fermi_level_percent": {"Sc 3d": 53, "Si 3p": 26, "Pd 4d": 6, "the rest": 14}, "states_at_the_fermi_level_per_eV_per_atom_of_its_element": {"Sc 3d": 0.62, "Pd 4d": 0.15, "Si 3p": 0.21}}, "ground_state": {"method": "r²SCAN", "program": "our DFT code", "energy_above_hull_meV_per_atom": 83, "magnetic_order": "none"}, "notes_on_the_results": {"notes": ["Within 1.5 eV of the Fermi level the density of states, per eV and atom and averaged over about 0.1 eV, is highest (0.63) at −0.40 eV. Within 1.5 eV of the Fermi level it is lowest (0.36) at +0.80 eV.", "The remaining notes are on the crystal's structure and ground state.", "Another structure of this formula, one built by analogy with a form of Y₂PdSi₃, in space group P6/mmm, lies 37 meV per atom below the crystal."]}, "run_times": {"this_property": ["Our DFT code, r²SCAN single point with density of states (6 atoms, 10×10×10 k-mesh, 19×19×19 k-mesh for the density of states): 1.9 min on 16 vCPUs (Intel Xeon)."]}}